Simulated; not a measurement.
{"formula": "KYbW2O8", "space_group": "P-1", "property": "a calculation that gave no result", "of": "the optical frequencies, with the atoms that move in each", "method": {"name": "lattice dynamics at Γ, starting from the crystal as relaxed in RPBE", "program": "our DFT code", "in_general": "The harmonic frequencies at the zone centre of the primitive cell are calculated in the ground state's own method and magnetic order, for a metal or an insulator. They leave out the longitudinal shift, anharmonicity and the rest of the zone, so they can't show that a crystal is stable. Against 15 or more crystals' measurements, r²SCAN's and HSE06's highest frequency was typically 2 or 3% off, more if soft. Our DFT code gives the force constants, or VASP the forces on displaced atoms, from which our own scripts take them. The scripts impose the crystal's symmetry and the acoustic sum rule, and find the modes."}, "notes": ["Its times may leave out other runs that it had begun."], "structure": {"cell": {"a": 7.494, "b": 7.818, "c": 7.829, "alpha": 60.83, "beta": 86.99, "gamma": 61.38}, "sites": [["K", "2i", 0.2032, 0.2469, 0.3033], ["Yb", "2i", 0.25, 0.7345, 0.2979], ["W", "2i", 0.2946, 0.2327, 0.8145], ["W", "2i", 0.3046, 0.7366, 0.8074], ["O", "2i", 0.0377, 0.3038, 0.725], ["O", "2i", 0.0443, 0.8933, 0.8354], ["O", "2i", 0.2258, 0.4352, 0.8879], ["O", "2i", 0.2454, 0.7854, 0.56], ["O", "2i", 0.3706, 0.9641, 0.0843], ["O", "2i", 0.3741, 0.373, 0.5799], ["O", "2i", 0.3852, 0.9384, 0.7398], ["O", "2i", 0.4007, 0.5483, 0.1171]], "relaxed_in": "RPBE", "starting_structure": "a calculated one from the Materials Project"}, "notes_on_the_results": {"notes": ["It was stopped before it finished."]}, "run_times": {"this_calculation": ["Our DFT code, RPBE DFPT Γ-point phonons with their ground state, unfinished (24 atoms, 7×7×7 k-mesh, spin-polarised): 20 h on 16 vCPUs (Intel Xeon)."]}}